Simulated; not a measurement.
{"formula": "RbCaF3", "space_group": "Pm-3m", "property": "Bader charges", "method": {"name": "r²SCAN, with Bader's analysis of the density", "program": "our DFT code", "known_error": "In our tests on over 100 crystals, our DFT code's and VASP's mean charges of an element differed by 0.01 e in the median, and by about 0.3 e at most, in perchlorates, where our DFT code's match a calculation with all the electrons."}, "notes": ["A Bader charge is not an oxidation state: in a salt it's usually smaller, and in an alloy it also counts how the atoms share the space.", "Our own script averages the atoms' charges, and gives any maximum of the density on a bond between two like atoms of a non-metal or metalloid to those atoms.", "The remaining notes are on the crystal's structure and ground state.", "The gap of a halide in r²SCAN is typically 25 to 35% too narrow, by our tests."], "values": {"mean_charges_e": {"Rb": 0.9, "Ca": 1.66, "F": -0.85}, "mean_basin_volumes_Å3": {"Rb": 26.2, "Ca": 11.2, "F": 16.9}}, "structure": {"cell": {"a": 4.45}, "sites": [["Rb", "1a", 0, 0, 0], ["Ca", "1b", 0.5, 0.5, 0.5], ["F", "3c", 0, 0.5, 0.5]], "relaxed_in": "r²SCAN", "starting_structure": "a measured one from the Crystallography Open Database"}, "ground_state": {"method": "r²SCAN", "program": "our DFT code", "energy_above_hull_meV_per_atom": 0, "magnetic_order": "none"}, "run_times": {"this_property": ["Our DFT code, r²SCAN single point with Bader charges (5 atoms, 500 k-points): 3 s on 4 vCPUs (AMD EPYC)."]}}